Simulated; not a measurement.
{"formula": "Rb3Hg2NiCl9", "space_group": "P-3m1", "property": "magnetic ground state among collinear orders", "method": {"name": "r²SCAN+U+rVV10 (U = 2.4 eV on Ni)", "program": "dft", "known_error": "On oxides and halides with a U in our tests, it told rightly whether a magnet has a net moment or is an antiferromagnet in 158 of 184, missed measured ordered moments by 0.3 μB on average, and gave an order to 10 of 11 that really have none. Its competing phases and elements may have used any of our builds. Put on one zero, their energies agreed within 0.13 meV per atom in nine of ten, but about one magnetic run in fifty ended in another state."}, "notes": ["The moments are spins alone, and a site's is that within a sphere whose radius is about 0.4 of its atom's shortest bond.", "The values with spin–orbit coupling rest on a further run, with no atom moved and the spins started along c. All the others leave it out.", "In our tests on five chlorides and bromides, the gap in r²SCAN with a U was up to 1.5 eV too narrow."], "caution": "Some of these results are doubtful; see the notes after them.", "structure": {"cell": {"a": 7.217, "c": 8.848}, "sites": [["Rb", "1a", 0, 0, 0], ["Rb", "2d", "1/3", "2/3", 0.3336], ["Hg", "2d", "1/3", "2/3", 0.8204], ["Ni", "1b", 0, 0, 0.5], ["Cl", "3e", 0.5, 0, 0], ["Cl", "6i", 0.1578, 0.8422, 0.6565]], "relaxed_in": "r²SCAN+U+rVV10 (U = 2.4 eV on Ni)", "starting_structure": "a calculated one from the Alexandria database"}, "values": {"magnetic_order": "antiferromagnetic", "kind_of_order_is_decided_in_this_method": true, "net_moment_μB_per_formula_unit": 0.0, "site_moments_μB": {"Ni": [1.65, -1.65]}, "with_spin_orbit": {"sizes_of_spin_moments_μB": {"Ni": 1.64}}, "without_it_on_the_same_k_points": {"sizes_of_spin_moments_μB": {"Ni": 1.65}}, "list_of_orders": [{"order": "the ground state's order (spins opposed in 2/3 of the Ni–Ni pairs at 7.22 Å and none at 8.85 Å)", "energy_meV_per_magnetic_atom": -18.4}, {"order": "spins opposed in 2/3 of the Ni–Ni pairs at 7.22 Å and all at 8.85 Å", "energy_meV_per_magnetic_atom": -18.3}, {"order": "spins opposed in none of the Ni–Ni pairs at 7.22 Å and all at 8.85 Å", "energy_meV_per_magnetic_atom": -2.6}, {"order": "parallel spins", "energy_meV_per_magnetic_atom": 0}]}, "ground_state": {"method": "r²SCAN+U+rVV10", "program": "dft", "energy_above_hull_meV_per_atom": 45}, "notes_on_the_results": {"notes": ["By their coarse meshes of k-points, the list's energies can be several meV off.", "Spins are opposed in 2/3 of the Ni–Ni pairs at 7.22 Å and in none at 8.85 Å. The spins form alternating (100) layers, 6.2 Å apart. With its spins parallel, the net moment is 2.00 μB per formula unit, which counts the spin outside the spheres too.", "This is the lowest state found from five collinear starts. The list's distances and energies, per Ni, are from rougher runs with fewer k-points, on the structure relaxed from parallel spins. With the full k-points, and relaxed only where that promised a gain, this state lies 18.4 meV per Ni below parallel spins. Relaxing this order promised next to no gain, so its structure is the one to which the parallel start relaxed. The list leaves out the state without moments, which lies at +1712.", "By our own fit to the orders' energies, the Ni–Ni pairs at 7.22 Å favour opposed spins, yet this order has 1/3 of them parallel. So a non-collinear order, which this search leaves out, is likely to be lower."]}}